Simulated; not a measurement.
{"formula": "C18H32MnN2O8P2", "space_group": "P-1", "property": "relaxed structure and formation energy", "method": {"name": "r²SCAN+rVV10", "program": "dft", "known_error": "On molecular and organic crystals with hydrogen in our tests, none with a Hubbard U, it put 14 formation energies 0.1 eV per atom below their measured enthalpies, and made volumes 5% too small, on average. Its competing phases and elements may have used any of our builds. Put on one zero, their energies agreed within 0.13 meV per atom in nine of ten, but about one magnetic run in fifty ended in another state."}, "notes": ["The hull is built from a list of measured and predicted phases of these elements, in the same method. Most of those were relaxed by a learned potential and then loosely by DFT, which in a few left the potential's cell as it was.", "In our tests the cohesive energies of 22 transition metals missed by 0.4 eV per atom on average, and a compound carries its elements' errors in proportion.", "The formation energy leaves out zero-point energy, which matters with so much hydrogen.", "An organic compound can lie far above the hull and still keep, since its bonds change only over high barriers.", "The groups are judged by their atoms' distances, and leave out bonds to metals.", "A label such as H1 counts that element's sites, in the structure's order.", "Our list of phases has no other structure of this formula, so none was compared.", "Without a U, the gap in r²SCAN+rVV10 of a compound with moments on an open d shell can be several times too narrow.", "r²SCAN+rVV10 can choose the wrong magnetic order, or give one to a crystal that really has none."], "caution": "Some of these results are doubtful; see the notes after them.", "values": {"formation_energy_eV_per_atom": -0.51, "energy_above_hull_meV_per_atom": 115, "cohesive_energy_eV_per_atom": 4.58, "band_gap_eV": 0.79, "gap_is_direct": false, "least_direct_gap_eV": 0.83, "density_g_per_cm3": 1.55, "volume_Å3_per_atom": 8.85, "magnetic_order": "ferromagnetic", "kind_of_order_is_decided_in_this_method": false, "net_moment_μB_per_formula_unit": 5.0, "covalent_groups_of_non_metals_per_formula_unit": {"C10H8N2": 1, "C4H10O3P": 2, "H2O": 2}, "dimensions_of_bonding": 1, "is_polar": false, "nearest_neighbours_Å": {"H–O": 0.98, "H–C": 1.08, "N–C": 1.34, "C–C": 1.38, "P–O": 1.51, "Mn–O": 2.12}, "neighbours": {"N": "2 C at 1.34 Å (118° apart) and 1 Mn at 2.24 Å", "H1, H2, H3, H5, H6, H7, H9, H11, H12, H13, H14, H15 and H16": "1 C at 1.08 to 1.10 Å", "H4": "1 O at 0.98 Å, facing 1 O at 1.81 Å (O–H···O 159°)", "H8 and H10": "1 O at 0.99 to 1.02 Å, facing 1 O at 1.54 to 1.70 Å (O–H···O 170 to 176°)", "Mn": "4 O (2 at 2.12 and 2 at 2.22 Å) and 2 N at 2.24 Å [MnO₄N₂ octahedron, angles 86 to 94°]", "C1, C5 and C6": "3 H at 1.09 to 1.10 Å and 1 C at 1.53 Å", "C2 and C7": "1 H at 1.08 to 1.09 Å, 1 N at 1.34 Å and 1 C at 1.38 Å (N–C–C 123°)", "C3 and C9": "1 H at 1.08 Å and 2 C at 1.38 to 1.40 Å (C–C–C 120°)", "C4": "3 C at 1.53 Å and 1 P at 1.83 Å", "C8": "3 C (2 at 1.40 and 1 at 1.48 Å)", "P": "3 O (1 at 1.51, 1 at 1.52 and 1 at 1.60 Å) and 1 C at 1.83 Å", "O1": "2 H at 0.98 and 0.99 Å (105° apart) and 1 Mn at 2.22 Å", "O2": "1 P at 1.51 Å and 1 Mn at 2.12 Å (P–O–Mn 136°)", "O3": "1 H at 1.02 Å and 1 P at 1.60 Å", "O4": "1 P at 1.52 Å"}, "lowest_mixture_of_other_formulas": [{"formula": "CH4", "space_group": "I-43m", "share_of_atoms": 0.436, "formation_energy_eV_per_atom": -0.258, "structure_is_from": "the Materials Project"}, {"formula": "C", "share_of_atoms": 0.198}, {"formula": "(NH4)2Mn3(P2O7)2·2H2O", "space_group": "P2_1/c", "share_of_atoms": 0.196, "formation_energy_eV_per_atom": -1.672, "structure_is_from": "the Materials Project"}, {"formula": "(NH4)2HPO4", "space_group": "P2_1/c", "share_of_atoms": 0.169, "formation_energy_eV_per_atom": -1.097, "structure_is_from": "the Materials Project"}], "energy_above_that_mixture_meV_per_atom": 115}, "structure": {"cell": {"a": 6.561, "b": 8.665, "c": 10.166, "alpha": 78.41, "beta": 84.64, "gamma": 80.74}, "sites": [["N", "2i", 0.1971, 0.9823, 0.8096], ["H", "2i", 0.0271, 0.0884, 0.2838], ["H", "2i", 0.0227, 0.5227, 0.8123], ["H", "2i", 0.032, 0.5389, 0.636], ["H", "2i", 0.0251, 0.2871, 0.0374], ["H", "2i", 0.0766, 0.349, 0.7416], ["H", "2i", 0.1712, 0.9213, 0.4972], ["H", "2i", 0.1885, 0.7221, 0.3866], ["H", "2i", 0.2587, 0.2479, -0.0084], ["H", "2i", 0.2699, 0.5279, 0.4763], ["H", "2i", 0.3184, 0.5113, 0.9571], ["H", "2i", 0.3126, 0.2975, 0.3676], ["H", "2i", 0.3453, 0.3167, 0.191], ["H", "2i", 0.3373, 0.9379, 0.32], ["H", "2i", 0.4465, 0.0466, 0.8857], ["H", "2i", 0.4527, 0.6357, 0.3747], ["H", "2i", 0.5337, 0.3715, 0.2802], ["Mn", "1a", 0, 0, 0], ["C", "2i", 0.0152, 0.5327, 0.2679], ["C", "2i", 0.1256, 0.9476, 0.7015], ["C", "2i", 0.2385, 0.9533, 0.5792], ["C", "2i", 0.2475, 0.5397, 0.2642], ["C", "2i", 0.2932, 0.6115, 0.3821], ["C", "2i", 0.3681, 0.3718, 0.2751], ["C", "2i", 0.3879, 0.021, 0.7974], ["C", "2i", 0.4371, 0.9966, 0.5644], ["C", "2i", 0.4891, 0.9703, 0.3213], ["P", "2i", 0.3278, 0.6655, 0.1075], ["O", "2i", 0.1407, 0.2002, 0.0419], ["O", "2i", 0.2296, 0.8354, 0.1074], ["O", "2i", 0.2325, 0.6062, 0.9908], ["O", "2i", 0.4377, 0.3612, 0.9116]], "relaxed_in": "r²SCAN+rVV10", "before_relaxation": {"source": "a measured one from the Crystallography Open Database", "space_group": "P-1", "cell": {"a": 6.657, "b": 8.896, "c": 10.671, "alpha": 76.67, "beta": 81.43, "gamma": 79.53}, "sites": [["N", "2i", 0.2018, 0.9918, 0.8069], ["H", "2i", 0.0056, 0.0638, 0.2805], ["H", "2i", 0.0293, 0.4913, 0.7941], ["H", "2i", 0.0349, 0.5115, 0.6407], ["H", "2i", 0.055, 0.256, 0.029], ["H", "2i", 0.0604, 0.3404, 0.7316], ["H", "2i", 0.182, 0.9367, 0.5204], ["H", "2i", 0.2352, 0.7204, 0.3597], ["H", "2i", 0.24, 0.234, 0.005], ["H", "2i", 0.2608, 0.5488, 0.4499], ["H", "2i", 0.287, 0.537, 0.989], ["H", "2i", 0.3052, 0.3144, 0.3532], ["H", "2i", 0.309, 0.3348, 0.1999], ["H", "2i", 0.349, 0.9548, 0.3398], ["H", "2i", 0.4515, 0.04, 0.8567], ["H", "2i", 0.4526, 0.6088, 0.3545], ["H", "2i", 0.4976, 0.3733, 0.2578], ["Mn", "1a", 0, 0, 0], ["C", "2i", 0.0082, 0.5514, 0.2745], ["C", "2i", 0.1301, 0.9606, 0.7072], ["C", "2i", 0.2411, 0.9615, 0.5874], ["C", "2i", 0.2426, 0.5471, 0.259], ["C", "2i", 0.3032, 0.612, 0.3652], ["C", "2i", 0.3482, 0.377, 0.2683], ["C", "2i", 0.3937, 0.0208, 0.7868], ["C", "2i", 0.4377, 0.9981, 0.5644], ["C", "2i", 0.4859, 0.9757, 0.331], ["P", "2i", 0.3237, 0.6653, 0.1024], ["O", "2i", 0.1365, 0.1946, 0.038], ["O", "2i", 0.2271, 0.8326, 0.0977], ["O", "2i", 0.2316, 0.6034, 0.9989], ["O", "2i", 0.4437, 0.361, 0.921]]}}, "measured": ["The calculation began from the structure of COD 7004340 (Murugavel and Shanmugan, Dalton Transactions, 2008, doi:10.1039/b805848b)."], "notes_on_the_results": {"notes": ["DFT reaches this structure both by itself and after a learned potential has taken the relaxation's first steps. No distortion of lower symmetry was looked for, except any that an order of spins or orbitals brings, so the crystal may be unstable against one.", "Another state ties with parallel spins, which are shown by convention.", "The lowest orders that were compared lie within 1 meV per magnetic atom of each other, so in this method the crystal would order only below about 10 K, if at all, unless other pairs of spins couple more strongly.", "Its volume ends 7% smaller than in the measured structure from which it began. The calculation leaves out thermal and zero-point expansion.", "Through its 2 N and 4 O, Mn shares corners with 2 P. Through its 3 O, P shares a corner with 1 Mn. That count leaves out C.", "The strongest bonds, judged by their lengths, form chains, and the shortest contact between those is H–O at 1.54 Å. Between atoms other than H it is O–O at 2.56 Å.", "The formation energy is relative to N₂ molecules, H₂ molecules, antiferromagnetic δ-Mn (lower in r²SCAN+rVV10 than its usual form), graphite, black P (measured enthalpies usually start from red P or else from white P, which lies higher) and O₂ molecules.", "The magnetic order is undecided, since the lowest states are too close to rank with confidence.", "The band gap runs from the top of the valence bands at the zone-boundary point k = (0.5, 0.5, 0) in the majority spin to the bottom of the conduction bands at the zone-boundary point k = (0.5, 0, 0) in the other. The least direct gap within one spin lies at the zone-boundary point k = (0.5, 0.5, 0.5). Here k is in the reciprocal axes of the conventional cell."]}, "run_times": {"relaxation_and_ground_state": ["The learned potential PET-OMat, first guess at the structure, which DFT may not use (63 atoms): 36 s on 4 vCPUs (AMD EPYC).", "r²SCAN+rVV10 single point, 16 runs (spin-polarised): from 16 s (63 atoms, 16 k-points) to 62 s (126 atoms, 24 k-points, light settings) on 16 vCPUs, summing to 9.3 min.", "r²SCAN+rVV10 relaxation, 6 runs (spin-polarised): from 15 s (63 atoms, 18 k-points, 2 steps) to 1.9 min (63 atoms, 40 k-points, 14 steps) on 16 vCPUs (AMD EPYC), summing to 5.2 min.", "r²SCAN+rVV10 single point with band energies, 2 runs (63 atoms, 80 k-points, spin-polarised): 98 s (bands at 84 k-points) and 1.8 min (bands at 147 k-points) on 16 vCPUs (AMD EPYC).", "r²SCAN+rVV10 single point, 2 runs (63 atoms, 80 k-points, spin-polarised): 58 to 66 s each on 16 vCPUs (AMD EPYC).", "r²SCAN+rVV10 relaxation, 2 runs (63 atoms, spin-polarised): 40 s (80 k-points, 2 steps) and 99 s (45 k-points, 13 steps) on 16 vCPUs (AMD EPYC).", "Together these used 6.0 vCPU-hours."]}}